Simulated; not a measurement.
{"formula": "ZnIn2GeO6", "space_group": "R3", "property": "elastic stiffness", "method": {"name": "r²SCAN, from the stresses under strains of about 1% with the atoms relaxed, at 0 K", "program": "dft", "known_error": "In our tests of r²SCAN on semiconductors and insulators without moments, the bulk modulus was typically 6% from the measured one (167 crystals), and the shear modulus 4%, mostly too high (57)."}, "notes": ["The constants are the independent ones, in Voigt's notation, with x along a and y in the plane of a and b.", "The first three moduli are a polycrystal's, as Hill's means of Reuss's and Voigt's bounds, and they give the sound speeds and the Debye temperature. The hydrostatic bulk modulus is a single crystal's, in the limit of zero pressure. The minimum conductivity is Cahill's estimate of what vibrations alone would carry in the same solid fully disordered, at high temperature, and isn't the crystal's.", "An elastically stable crystal can still have unstable vibrations.", "The remaining notes are on the crystal's structure and ground state.", "The gap of an oxide of Zn, Cd, In or tetravalent Sn in r²SCAN is often half the real one."], "structure": {"cell": {"a": 5.274, "c": 13.934}, "sites": [["Zn", "3a", 0, 0, 0], ["In", "3a", 0, 0, 0.2237], ["In", "3a", 0, 0, 0.7317], ["Ge", "3a", 0, 0, 0.5191], ["O", "9b", 0.0188, 0.726, 0.6114], ["O", "9b", 0.0468, 0.34, 0.1192]], "relaxed_in": "r²SCAN", "starting_structure": "a calculated one from the Alexandria database"}, "values": {"bulk_modulus_GPa": 152, "shear_modulus_GPa": 65.1, "young_modulus_GPa": 171, "poisson_ratio": 0.31, "elastically_stable": true, "elastic_constants_GPa": {"C11": 305, "C12": 148, "C13": 77.5, "C33": 203, "C44": 51.7, "C14": 20.3, "C15": -2.6}, "density_g_per_cm3": 6.88, "hydrostatic_bulk_modulus_GPa": 146, "bulk_modulus_bounds_GPa": [146, 158], "shear_modulus_bounds_GPa": [59.9, 70.3], "universal_anisotropy_index": 0.95, "bulk_over_shear_modulus": 2.33, "young_moduli_along_x_y_z_GPa": [207, 207, 176], "linear_compressibilities_along_x_y_z_per_TPa": [1.57, 1.57, 3.73], "longitudinal_sound_speed_km_per_s": 5.89, "transverse_sound_speed_km_per_s": 3.08, "mean_sound_speed_km_per_s": 3.44, "debye_temperature_K": 458, "minimum_lattice_thermal_conductivity_W_per_m_K": 1.3}, "ground_state": {"method": "r²SCAN", "program": "dft", "energy_above_hull_meV_per_atom": 45, "magnetic_order": "none"}, "run_times": {"this_property": ["r²SCAN relaxation in a fixed cell for the elastic constants, 5 runs (10 atoms, 196 k-points): from 7 s (3 steps) to 24 s (5 steps) on 16 vCPUs (AMD EPYC), summing to 87 s."]}}